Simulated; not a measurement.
{"step": "Ru(CO)4* → Ru(CO)3* + CO*", "covered_by": "H*, 14 in the cell, or 13.0 a nm²", "face": "RuAl(100)", "about": "Part of a network of reactions for the thermal atomic layer deposition of RuAl on itself. The slab was cut from the crystal at rev-vdW-DF2's lattice (a = 2.993 Å), and is 8.8 Å thick, with its lowest 57% of atoms held and Al outermost. In rev-vdW-DF2 it had the lowest surface energy of 8 endings of 5 low-index faces that aren't polar, each in its smallest cell, at chemical potentials midway between those of the film's equilibria with its two neighbouring solids. In rev-vdW-DF2's tests of this slab with Cl, CO and an adatom, a finer k-mesh than the energies' moved an energy of adsorption by up to 0.02 eV (0.9%), a wider cell (where the site was the same) by 0.02 eV (0.9%), and more held layers by 0.02 eV (1.2%), where the percentages are of those energies' mean size.", "method": "Plane-wave PAW DFT in our DFT code. rev-vdW-DF2 made the structures and vibrations, from starts that learned potentials proposed, and r²SCAN+rVV10, optB88-vdW and RPBE are single points on those structures. optB88-vdW is close kin to rev-vdW-DF2, so their agreement shows little. RPBE has no dispersion, so it binds large fragments too weakly, to the slab and to each other. A star marks what is adsorbed. Energies are electronic, with no zero-point energy unless they say so. PET-MAD ran with D3 dispersion. The slab is Al48Ru36, with its lowest 48 atoms held, in a cell of 1.07 nm² by 25 Å, with a dipole correction. Its k-mesh is 2×2 shifted for structures and 3×3 for energies, which are extrapolated from a Gaussian smearing of 0.2 eV. Each energy had a search for lower electronic states. rev-vdW-DF2's also tested for a magnet, and the other methods have spin only where it found one. In a bond or a structure the slab's atoms are marked (s) and the layer's (l), and z is from the slab's highest atom under the layer alone. Atoms count as bonded within 1.22 times the sum of their covalent radii plus 0.1 Å, and hollows of different stacking aren't told apart. Wavenumbers are with the slab held still, so by the reduced mass the stretch of a bond to one of its atoms is too low, by up to about half where that atom is much the lighter. The layer is held still too, so the stretch of a heavy atom's bond to one of its light atoms can be several times too low. The layer's copies are spectators, and whatever the equation names is added to them. Every structure has that same count, which stay whole on the slab but are arranged anew, and its energy is taken against the layer alone, as its own search arranged it, which needn't be the lowest way. What is added can squeeze the spectators into the rest of a small cell, which can cost more than on a wide face at this coverage. Only a metal atom that is added, bare or in a complex, may bond to spectators, and not if one of its ligands is their like. Any other bond to one counts as another species, and so as another step. Whether such a layer would form, or last at a process's temperature, isn't tested here. Each reactant and product is at its lowest found, in a cell of its own with the whole layer. But Ru(CO)4* was sought by landing the free molecule, so a lower form may lie behind a barrier. A path may pass through such a form, and the values still count from the given one.", "the_layer_alone_in_rev-vdW-DF2": {"copies_by_their_bonds": {"H to 1 Ru": 8, "H to 1 Al": 6}}, "search": "The learned potential PET-MAD began 18 scans and 40 guesses with the bonds half made, tried tops in 64 further arrangements of the spectators, and refined the lowest. DFT tried 4 of its lowest paths, and a lower one may exist. Moves between sites, of the spectators too, are taken to be faster than the step.", "known_errors": ["Against 15 barriers of small molecules on Ru, Rh, Ir and NiAl, derived from measurements (three are those of functionals that match molecular beams, one of them RPBE), the mean absolute error was 0.41 eV (46% of the mean size) in rev-vdW-DF2, 0.50 (55%) in r²SCAN+rVV10, 0.35 (39%) in optB88-vdW and 0.16 (18%) in RPBE. On average rev-vdW-DF2 put the 7 from the gas 0.56 eV (77%) too low, the 5 splittings on the surface 0.29 eV (31%) too low and the 3 recombinations 0.28 eV (22%) too high. In rev-vdW-DF2, 29 differences between them of over 0.2 eV (0.87 on average) were 58% off, and 86% had the right sign. So rev-vdW-DF2 missed our pass mark (0.2 eV and 25%, with differences under 50% off and 85% right in sign). RPBE met it. Trends between faces are barely tested. No measured case had a halogen, a precursor or a large ligand, or was on Mo or a silicide.", "In all 26 whole reactions that were checked against tabulated enthalpies (of metal halides, carbonyls and RuO₄), all four methods put the way from the gaseous precursor to the film too far uphill, by a mean 1.6 to 1.9 eV a molecule (47% to 57% of the mean size). Their spread doesn't show this error, and how it's shared among the steps is unknown.", "That check is of clean faces. Among spectators only two values were checked, water's binding among O on Ru and CO's barrier to burning among O on Rh (with 0.44 of a layer, against the measured 0.5), and the mean absolute error was 0.18 eV (20% of the mean size) in rev-vdW-DF2, 0.33 (37%) in r²SCAN+rVV10, 0.18 (21%) in optB88-vdW and 0.27 (30%) in RPBE. These are too few for a pass.", "A lower arrangement may exist. A fragment that is no step's reactant has seldom had such a start.", "Of 161 random states and tops on covered faces, a search twice as long from another seed found one lower by over 0.1 eV for 29 (18%), by 1.12 eV at most, and only a higher one for 25. It found one for 1 of the 2 that had none.", "In 14 random cases with no spin in the narrower cells, VASP's r²SCAN+rVV10 gave the saddles' heights over their two ends within 0.008 eV of this program's on average (1.0% of their mean size), and 0.04 eV at worst."], "outcome": "The top is a saddle that was converged on DFT's forces, with a negative curvature along its mode. DFT relaxations from its two sides gave the structures before and after it. Those could stop at 0.05 eV/Å, so either may be a shelf and no true minimum.", "top_above_the_reactants_eV": {"covered": {"rev-vdW-DF2": 0.09, "r²SCAN+rVV10": 0.11, "optB88-vdW": 0.11, "RPBE": 0.07, "range": "0.04 eV, of values near zero (0.02 eV without RPBE)"}, "clean": {"rev-vdW-DF2": 0.03, "r²SCAN+rVV10": 0.0, "optB88-vdW": 0.03, "RPBE": 0.03}}, "top_above_the_free_molecule_eV": {"covered": {"rev-vdW-DF2": -2.88, "r²SCAN+rVV10": -3.14, "optB88-vdW": -2.79, "RPBE": -1.31, "range": "1.83 eV, 72% of their mean size (0.35 eV without RPBE)", "signs": "agree"}, "clean": {"rev-vdW-DF2": -3.05, "r²SCAN+rVV10": -3.14, "optB88-vdW": -3.07, "RPBE": -1.94}}, "rise_of_the_top_from_the_clean_face_eV": {"rev-vdW-DF2": 0.17, "r²SCAN+rVV10": 0.01, "optB88-vdW": 0.28, "RPBE": 0.63, "range": "0.62 eV, 228% of their mean size (0.27 eV without RPBE)", "signs": "too near zero to tell"}, "entrance": "PET-MAD pressed the molecule through the layer onto the slab and lifted it off in several ways, and DFT relaxed only the highest point of the lowest one or two, with the height of its centre held and springs that keep its bonds from stretching far, which can raise it. A point whose layer then moved by over 0.8 Å is passed over, so the easiest way in may be lower. It lay 2.0 Å from the slab, and at -0.86 eV against the free molecule in rev-vdW-DF2. So no clear barrier over the gas was seen, but the potential may hide one further in.", "rates": {"about": "By transition-state theory, at kT/h over the highest in free energy of the top and the two sides, with no tunnelling, diffusion or count of equivalent paths. Where two fragments meet, a constant is per site, and is to be multiplied by both coverages. The adsorbate's atoms vibrate harmonically on a rigid slab, with imaginary modes and those under 50 cm⁻¹ raised to that, which understates the entropy of what is loosely bound. They leave out the layer's own vibrations and the entropy of its arrangements. The products apart have no energy here, so no rise to them is counted.", "°C": [200, 300, 400], "forward": {"rev-vdW-DF2_zero_point_change_to_the_top_eV": -0.02, "rev-vdW-DF2_prefactor_over_the_top_at_300_°C_per_s": "3.6e+12", "log10_rate_constant_per_s": {"rev-vdW-DF2": [11.8, 11.9, 12.0], "r²SCAN+rVV10": [11.6, 11.8, 11.9], "optB88-vdW": [11.6, 11.8, 11.9], "RPBE": [12.0, 12.1, 12.2], "range": [0.4, 0.3, 0.3], "range_without_RPBE": [0.2, 0.1, 0.1]}}, "from_the_gas": {"about": "Of an ideal gas that is trapped at every collision, and then either leaves or takes this step, on 15 sites a nm². It assumes a free way to where the path begins, which may be a ready hole in the layer, so the real chance may be orders of magnitude lower.", "collisions_per_site_and_s_at_10_Pa": [5500.0, 5000.0, 4600.0], "log10_chance_per_collision_if_the_way_in_is_free": {"rev-vdW-DF2": [0.0, 0.0, 0.0], "r²SCAN+rVV10": [0.0, 0.0, 0.0], "optB88-vdW": [0.0, 0.0, 0.0], "RPBE": [0.0, 0.0, 0.0], "range": [0.0, 0.0, 0.0], "range_without_RPBE": [0.0, 0.0, 0.0]}}}, "in_rev-vdW-DF2": {"apart": {"Ru(CO)4*": "Ru to 4 Al and 1 Ru; C to 3 Al and 1 Ru; O to 1 Al"}, "along_the_path": {"before": {"eV_against_the_top_on_the_structures_mesh": -0.09, "parting_Ru1–C4_Å": 2.35, "bonded": "Ru to 4 Al and 1 Ru; C to 3 Al and 1 Ru; O to 1 Al"}, "top": {"eV_against_the_top_on_the_structures_mesh": 0.0, "parting_Ru1–C4_Å": 2.87, "bonded": "Ru to 4 Al and 1 Ru; C to 4 Al and 1 Ru; O to 1 Al"}, "after": {"eV_against_the_top_on_the_structures_mesh": -0.05, "parting_Ru1–C4_Å": 3.33, "bonded": "Ru to 4 Al and 1 Ru; C to 3 Al and 1 Ru; O to 1 Al"}}, "at_the_top": {"bonds_to_the_slab_Å": {"Ru1–Al(s)": [2.59, 2.6, 2.72, 2.73], "Ru1–Ru(s)": [3.07], "C4–Ru(s)": [1.96], "C4–Al(s)": [2.18, 2.23, 2.42, 2.55], "O5–Al(s)": [1.95]}, "own_bonds_Å": {"Ru1–C2": 1.93, "C2–O3": 1.15, "C4–O5": 1.28, "Ru1–C6": 1.94, "C6–O7": 1.15, "Ru1–C8": 1.92, "C8–O9": 1.15}, "bader_charge_e": -2.56, "bader_charges_e": {"Ru1": -0.54, "C2": 0.89, "O3": -1.08, "C4": -0.13, "O5": -1.23, "C6": 0.86, "O7": -1.08, "C8": 0.83, "O9": -1.08}, "work_function_eV": {"the_layer_alone": 5.17, "with_it": 5.68}, "wavenumbers_cm-1": "18 45 58 64 78 91 101 127 154 195 260 319 338 355 379 392 438 454 464 471 478 486 535 1273 1973 1989 2022", "to_the_nearest_spectators_Å": ["O5–H(l) 2.64", "C8–H(l) 2.70", "C4–H(l) 2.75"], "structure_Å": "Ru1 0.00 0.00 1.48; C2 -0.50 -1.53 2.55; O3 -0.78 -2.35 3.31; C4 2.11 -1.67 0.50; O5 2.50 -2.53 1.37; C6 1.55 0.48 2.54; O7 2.38 0.72 3.30; C8 -1.18 1.24 2.35; O9 -1.85 1.88 3.04; Ru(s) -0.13 0.09 -1.58; Al(s) -0.46 2.09 -0.21; Al(s) -2.13 -0.29 -0.19; Al(s) 0.08 -1.95 -0.23; Al(s) 1.92 0.65 -0.16; Ru(s) 2.29 -1.56 -1.45; Al(s) 4.44 -1.04 -0.34; Al(s) 2.76 -3.70 -0.16; H(l) 4.78 -3.22 0.23; H(l) -2.70 1.76 0.19; H(l) 0.66 -3.98 0.20"}}, "doubts": ["Some of these results are doubtful; see the notes after them."], "notes_on_the_results": {"doubts": ["On PET-MAD 10 of 56 starts of Ru(CO)4* broke up, so it may split where it reaches the slab, as most of those starts put it in a ready hole in the layer. Its state is only the lowest that stayed whole.", "On PET-MAD 12 of 112 starts of Ru(CO)4* on the clean face broke up, so it may split as it lands. Its state is only the lowest that stayed whole.", "On a rigid slab the saddle has no imaginary mode, so its lowest one is left out of the rates."]}, "run_times": ["a search for a fragment's layers with the learned potential PET-MAD (109 atoms): 948 s on 16 vCPUs (AMD EPYC).", "anneals by molecular dynamics, and relaxations with a learned potential, and not DFT (98 atoms): 107 s on one shared H100.", "relaxations with a learned potential, and not DFT (98 atoms): 1 s on one shared H100.", "rev-vdW-DF2 relaxation of a slab in our DFT code, 5 runs (98 atoms): 33 to 50 s each on 16 vCPUs (AMD EPYC).", "rev-vdW-DF2 single point on a slab in our DFT code, with a search for lower electronic states, 3 runs (98 to 107 atoms): 25 to 610 s each on 16 vCPUs (AMD EPYC, Intel Xeon).", "a search for a fragment's poses with the learned potential PET-MAD (93 atoms): 1,359 s on 16 vCPUs (AMD EPYC).", "a search for a step's saddles with the learned potential PET-MAD, 2 runs (93 to 107 atoms): 1,143 to 2,248 s each on 16 vCPUs (AMD EPYC).", "a search for a fragment's poses among spectators with the learned potential PET-MAD (107 atoms): 803 s on 16 vCPUs (Intel Xeon).", "rev-vdW-DF2 search for a saddle and its ends in our DFT code, with the learned potential PET-MAD choosing the steps (107 atoms): 1,959 s on 16 vCPUs (Intel Xeon).", "r²SCAN+rVV10 single point on a slab in our DFT code, with a search for lower electronic states, 2 runs (98 to 107 atoms): 123 to 287 s each on 16 vCPUs (AMD EPYC, Intel Xeon).", "optB88-vdW single point on a slab in our DFT code, with a search for lower electronic states, 2 runs (98 to 107 atoms): 55 to 209 s each on 16 vCPUs (AMD EPYC, Intel Xeon).", "RPBE single point on a slab in our DFT code, with a search for lower electronic states, 2 runs (98 to 107 atoms): 35 to 55 s each on 16 vCPUs (AMD EPYC, Intel Xeon).", "rev-vdW-DF2 force constants of an adsorbate by finite differences in our DFT code, 2 runs (107 atoms): 379 to 746 s each on 16 vCPUs (Intel Xeon)."]}